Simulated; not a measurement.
{"material": "amorphous SiO₂/largely crystalline HfO₂ with an oxide layer of 50% Sm and 50% V", "family": "dipole layers between amorphous silica and largely crystalline hafnia", "design": {"dopant": "Sm", "codopant": "V", "share": 50}, "added_cations_1e14_per_cm2": {"Sm": 3.63, "V": 3.63}, "method": "Learned potentials made this structure. NEP89 quenched the two films, and PET-MAD relaxed them, and then, with every mass set to 25 u, melted the middle of the stack at 5000 K, held it at 3200 K for 4.5 ps, cooled it to 1400 K in 9 ps and then to 100 K, and relaxed it. r²SCAN in our DFT code at 500 eV (PAW, Γ point, dipole correction) then relaxed it for up to 12 steps, towards 0.12 eV/Å. Atoms tagged 0 stayed where the potentials put them, and those tagged 2 moved as one body. The undoped stacks' and crystalline oxides' values were calculated beforehand in our DFT code, with the same PAW files. A threshold shift is the vacuum step of a blank, which is the same stack with a layer of HfO₂, less this stack's. The learned potential is poor for open 4f shells, so it melted Y in place of Sm, and only the DFT relaxation tells the two apart. There Sm is trivalent, with its 4f electrons held in the core, so their levels are left out of the gap.", "check_against_measurements": "This method missed its check: for six elements, differences between mean shifts were 0.32 V off, where 0.25 was allowed and predicting no change gives 0.44. That supports a large change's direction, and not its size. The other quantities are unchecked. No measured shift was compared for Sm. No measured shift was compared for V.", "limits": "There is no silicon channel, gate metal or fixed charge, and the layer was put at the interface by hand. The potentials have no explicit long-range electrostatics. PET-MAD's energies favour large dipoles more than r²SCAN's do, so it probably exaggerates differences between layers. The slab's free faces can set its gap. The melt's height is fixed by an assumed volume for each oxide, which the added thickness mostly repeats.", "note": "This is one small glass. Its step scatters from glass to glass by 0.6 to 1.2 V, depending on the layer, so only the mean of many is a prediction. A state's shares are as our DFT code divides it among the atoms, and another division would give other shares.", "caution": "Some of these results are doubtful; see the notes after them.", "zero_of_the_shifts": "The blank only adds HfO₂ to HfO₂, which should shift nothing, yet its vacuum step lies 0.26 ± 0.05 V from that of the stack with no layer, for an unknown cause. So the zero of these shifts is unsure by about that much, and those from the blank were mostly more negative than the measured ones. This layer's mean shift is negative from the blank and positive from the stack with no layer, so the calculation doesn't show which way it moves a threshold.", "threshold_shift_of_all_cells_V": {"mean": -0.241, "standard_error": 0.066, "cells": 127, "mean_from_the_stack_with_no_layer": 0.026}, "r2SCAN": {"vacuum_step_hafnia_less_silica_eV": -1.434, "slab_gap_eV": 2.319, "highest_filled_state_shares": {"O": 0.95, "Si": 0.0, "Hf": 0.05, "V": 0.0, "Sm": 0.0}, "lowest_empty_state_shares": {"O": 0.26, "Si": 0.0, "Hf": 0.01, "V": 0.71, "Sm": 0.02}, "threshold_shift_V": 0.418, "largest_force_left_eV_per_angstrom": 0.088, "dopants": {"Sm": {"effective_coordination_number": 6.02, "oxygen_bond_angstrom": 2.336, "share_of_its_oxygens_on_Si": 0.29, "share_of_its_oxygens_on_Hf": 0.52}, "V": {"effective_coordination_number": 3.84, "oxygen_bond_angstrom": 1.72, "share_of_its_oxygens_on_Si": 0.19, "share_of_its_oxygens_on_Hf": 0.38}}, "Si_O_Si_bridges": 43, "oxygens_on_one_Si": 10, "O_O_bonds": 0}, "structure_from_the_learned_potentials": {"cell_angstrom": [10.5, 10.5, 30.0], "elements": "O Si O O O Si Si Si Si O O Si O O O O Si O O O O O O Si O Si O O O O O Si O O O O Si O O Si O O Si O Si Si O O O Si Si Si Si O Si Si O Si O O O Si Si O O O O O O O O O O Hf O O O Hf Hf Hf O O O Hf O O O O Hf Hf Hf Hf O Hf Hf O O O O O Hf Hf O O O Hf Hf Hf O O O O O O O Hf O O O O O O O Hf O O Hf Hf Hf O O Hf O O O O Hf O O O O O O Hf O O V O O O O O V V Sm O O O O O O O Sm O Sm Sm V O", "tags": "100111011111110000011000110101110111101010111000010100011101000001110001222211122121211111112122112221212221222211121112211212122111221122112212111111111111111111111111", "positions_angstrom": [[6.188, 9.698, 12.361], [4.524, 10.298, 5.994], [1.972, 4.996, 6.54], [3.112, 10.441, 9.87], [1.63, 3.902, 10.458], [4.379, 2.559, 12.436], [3.104, 3.962, 7.11], [8.001, 6.52, 11.217], [5.864, 8.674, 11.142], [2.353, 7.034, 12.712], [8.044, 6.584, 12.835], [1.436, 8.286, 12.232], [4.115, 0.993, 12.06], [7.388, 2.572, 10.152], [4.598, 0.019, 7.632], [3.506, 0.895, 5.33], [0.924, 6.164, 7.005], [7.426, 4.479, 6.387], [9.435, 8.549, 8.703], [0.575, 3.448, 12.883], [7.139, 7.789, 10.736], [1.912, 10.171, 6.935], [0.801, 6.593, 8.574], [9.848, 1.529, 6.338], [0.304, 8.524, 13.427], [7.288, 3.109, 16.09], [3.828, 8.836, 5.769], [8.229, 1.388, 12.345], [4.62, 3.964, 6.443], [1.594, 1.46, 11.4], [3.455, 5.824, 10.734], [10.381, 7.497, 9.576], [3.237, 8.404, 8.288], [5.943, 2.702, 12.919], [4.774, 5.677, 13.07], [7.679, 1.937, 14.948], [2.78, 0.398, 11.379], [7.57, 10.186, 7.587], [8.066, 3.933, 13.346], [2.565, 8.672, 6.814], [0.812, 8.186, 10.732], [9.697, 3.078, 6.744], [7.51, 2.434, 13.352], [4.588, 7.884, 11.689], [3.805, 6.544, 12.119], [2.15, 1.126, 6.213], [9.974, 0.565, 7.651], [9.91, 5.659, 6.621], [6.497, 2.114, 6.974], [3.155, 4.351, 10.181], [7.138, 0.727, 6.403], [8.586, 1.657, 10.765], [8.919, 4.444, 7.092], [8.658, 4.427, 8.711], [4.135, 9.626, 8.916], [7.342, 4.089, 9.602], [5.473, 9.345, 9.739], [0.796, 2.886, 11.418], [6.092, 4.233, 8.589], [2.326, 9.631, 12.294], [2.488, 2.455, 7.109], [8.942, 10.105, 8.469], [6.124, 3.7, 7.045], [1.508, 7.546, 6.331], [8.492, 1.073, 5.558], [7.207, 5.147, 10.828], [8.695, 0.256, 9.952], [9.407, 6.549, 10.454], [3.309, 4.565, 8.575], [6.03, 0.002, 5.458], [0.724, 1.404, 5.481], [4.167, 3.354, 10.999], [3.639, 2.691, 22.852], [5.389, 3.808, 23.133], [0.142, 5.218, 22.651], [5.382, 5.179, 24.602], [6.855, 7.072, 19.598], [7.298, 0.079, 20.623], [7.27, 5.35, 20.543], [7.142, 1.225, 24.243], [7.14, 10.468, 22.661], [7.202, 4.181, 18.933], [1.888, 10.428, 24.615], [6.58, 5.221, 13.774], [7.136, 7.942, 22.844], [5.592, 9.398, 20.839], [1.808, 9.238, 21.03], [0.166, 8.862, 19.021], [2.117, 8.188, 19.446], [5.406, 2.978, 18.889], [0.104, 5.041, 20.444], [2.052, 2.617, 18.317], [3.627, 5.219, 22.651], [8.701, 2.655, 19.115], [8.893, 3.806, 23.136], [8.886, 5.181, 24.603], [1.329, 1.165, 19.452], [5.342, 4.336, 20.81], [8.894, 10.429, 24.613], [5.39, 10.429, 24.616], [5.387, 9.059, 23.143], [3.439, 5.251, 20.491], [3.636, 10.467, 22.659], [3.481, 9.118, 18.357], [0.142, 2.692, 22.854], [3.633, 6.47, 24.237], [1.89, 3.809, 23.14], [0.167, 10.464, 20.468], [0.141, 10.469, 22.655], [0.135, 7.943, 22.847], [5.393, 2.372, 24.662], [1.882, 7.622, 24.666], [8.824, 3.974, 20.991], [9.095, 6.466, 20.559], [6.612, 1.805, 19.927], [3.64, 1.222, 24.243], [5.76, 9.395, 17.101], [3.987, 7.139, 19.953], [1.608, 6.291, 19.872], [1.892, 2.371, 24.67], [5.387, 7.619, 24.665], [9.941, 5.906, 15.49], [2.228, 1.802, 16.559], [7.134, 6.472, 24.232], [9.078, 1.255, 20.572], [7.132, 5.218, 22.647], [5.364, 8.442, 19.094], [8.887, 9.06, 23.139], [0.141, 1.22, 24.243], [9.913, 2.542, 10.635], [5.438, 6.875, 17.39], [8.793, 7.886, 19.124], [7.143, 2.692, 22.849], [8.883, 7.621, 24.663], [9.113, 1.254, 17.861], [1.862, 4.049, 21.046], [1.885, 9.06, 23.14], [3.635, 7.942, 22.852], [2.161, 9.527, 15.588], [3.549, 4.091, 18.843], [1.886, 5.18, 24.613], [8.89, 2.372, 24.669], [8.903, 9.185, 20.963], [0.135, 6.473, 24.236], [4.009, 1.634, 18.426], [0.719, 0.925, 14.289], [5.822, 9.631, 14.103], [0.044, 3.58, 19.012], [6.289, 4.168, 15.449], [9.842, 6.092, 18.162], [5.103, 0.441, 14.841], [1.066, 4.17, 16.679], [10.045, 4.976, 16.857], [0.76, 9.848, 14.751], [8.948, 7.682, 14.655], [7.457, 9.546, 18.902], [7.404, 9.43, 14.766], [7.993, 7.996, 17.003], [3.423, 3.011, 13.626], [9.888, 9.516, 15.726], [5.06, 8.289, 14.792], [6.99, 6.658, 15.115], [7.898, 10.468, 16.77], [8.68, 3.772, 16.723], [1.608, 2.96, 14.666], [3.764, 0.16, 16.716], [6.274, 7.772, 16.331], [6.533, 2.248, 17.251]]}, "structure_after_r2SCAN": {"cell_angstrom": [10.5, 10.5, 30.0], "elements": "O Si O O O Si Si Si Si O O Si O O O O Si O O O O O O Si O Si O O O O O Si O O O O Si O O Si O O Si O Si Si O O O Si Si Si Si O Si Si O Si O O O Si Si O O O O O O O O O O Hf O O O Hf Hf Hf O O O Hf O O O O Hf Hf Hf Hf O Hf Hf O O O O O Hf Hf O O O Hf Hf Hf O O O O O O O Hf O O O O O O O Hf O O Hf Hf Hf O O Hf O O O O Hf O O O O O O Hf O O V O O O O O V V Sm O O O O O O O Sm O Sm Sm V O", "tags": "100111011111110000011000110101110111101010111000010100011101000001110001222211122121211111112122112221212221222211121112211212122111221122112212111111111111111111111111", "positions_angstrom": [[6.157, 9.642, 12.286], [4.524, 10.298, 5.994], [1.972, 4.996, 6.54], [3.145, 10.464, 9.875], [1.582, 3.8, 10.317], [4.39, 2.604, 12.411], [3.104, 3.962, 7.11], [8.008, 6.485, 11.168], [5.865, 8.624, 11.065], [2.372, 7.08, 12.736], [8.029, 6.529, 12.777], [1.464, 8.315, 12.201], [4.137, 1.03, 12.078], [7.367, 2.534, 10.114], [4.598, 0.019, 7.632], [3.506, 0.895, 5.33], [0.924, 6.164, 7.005], [7.426, 4.479, 6.387], [9.435, 8.549, 8.703], [0.564, 3.495, 12.773], [7.144, 7.742, 10.672], [1.912, 10.171, 6.935], [0.801, 6.593, 8.574], [9.848, 1.529, 6.338], [0.309, 8.572, 13.359], [7.322, 3.084, 16.041], [3.828, 8.836, 5.769], [8.173, 1.34, 12.312], [4.62, 3.964, 6.443], [1.599, 1.444, 11.411], [3.282, 5.78, 10.763], [10.388, 7.502, 9.566], [3.237, 8.404, 8.288], [5.967, 2.81, 12.873], [4.776, 5.68, 13.001], [7.7, 1.915, 14.892], [2.814, 0.419, 11.382], [7.57, 10.186, 7.587], [8.134, 3.905, 13.307], [2.565, 8.672, 6.814], [0.831, 8.2, 10.71], [9.697, 3.078, 6.744], [7.528, 2.429, 13.312], [4.57, 7.821, 11.54], [3.775, 6.532, 12.081], [2.15, 1.126, 6.213], [9.974, 0.565, 7.651], [9.91, 5.659, 6.621], [6.497, 2.114, 6.974], [3.097, 4.318, 10.155], [7.138, 0.727, 6.403], [8.546, 1.61, 10.742], [8.919, 4.444, 7.092], [8.658, 4.427, 8.711], [4.135, 9.626, 8.916], [7.344, 4.058, 9.584], [5.501, 9.331, 9.679], [0.77, 2.847, 11.347], [6.092, 4.233, 8.589], [2.378, 9.641, 12.281], [2.488, 2.455, 7.109], [8.942, 10.105, 8.469], [6.124, 3.7, 7.045], [1.508, 7.546, 6.331], [8.492, 1.073, 5.558], [7.213, 5.102, 10.821], [8.668, 0.203, 9.958], [9.428, 6.535, 10.439], [3.309, 4.565, 8.575], [6.03, 0.002, 5.458], [0.724, 1.404, 5.481], [4.143, 3.353, 10.964], [3.711, 2.587, 22.775], [5.461, 3.704, 23.056], [0.215, 5.114, 22.574], [5.455, 5.075, 24.525], [6.906, 6.982, 19.537], [7.362, -0.014, 20.555], [7.334, 5.266, 20.476], [7.214, 1.121, 24.165], [7.212, 10.364, 22.584], [7.27, 4.104, 18.869], [1.96, 10.325, 24.537], [6.577, 5.148, 13.668], [7.209, 7.838, 22.766], [5.662, 9.297, 20.784], [1.857, 9.122, 20.948], [0.214, 8.788, 18.936], [2.15, 8.089, 19.359], [5.456, 2.916, 18.847], [0.176, 4.957, 20.404], [2.108, 2.574, 18.315], [3.7, 5.115, 22.574], [8.759, 2.564, 19.103], [8.965, 3.703, 23.059], [8.958, 5.077, 24.526], [1.371, 1.121, 19.445], [5.406, 4.231, 20.738], [8.967, 10.325, 24.536], [5.462, 10.326, 24.539], [5.459, 8.956, 23.066], [3.5, 5.177, 20.416], [3.708, 10.363, 22.582], [3.528, 9.033, 18.31], [0.214, 2.588, 22.776], [3.705, 6.366, 24.16], [1.962, 3.705, 23.062], [0.224, 10.372, 20.394], [0.213, 10.365, 22.578], [0.208, 7.839, 22.769], [5.465, 2.268, 24.585], [1.954, 7.518, 24.589], [8.887, 3.886, 20.933], [9.155, 6.37, 20.474], [6.68, 1.706, 19.837], [3.713, 1.118, 24.165], [5.798, 9.304, 17.069], [4.036, 7.058, 19.897], [1.665, 6.187, 19.78], [1.964, 2.267, 24.593], [5.46, 7.515, 24.587], [10.016, 5.708, 15.395], [2.208, 1.775, 16.558], [7.207, 6.368, 24.155], [9.131, 1.16, 20.552], [7.204, 5.114, 22.57], [5.406, 8.352, 19.042], [8.96, 8.956, 23.062], [0.214, 1.116, 24.166], [9.886, 2.461, 10.6], [5.467, 6.793, 17.328], [8.837, 7.805, 19.059], [7.216, 2.589, 22.772], [8.955, 7.518, 24.586], [9.214, 1.176, 17.866], [1.937, 3.95, 20.959], [1.958, 8.956, 23.063], [3.707, 7.838, 22.775], [2.137, 9.498, 15.489], [3.631, 4.063, 18.757], [1.958, 5.076, 24.536], [8.963, 2.268, 24.592], [8.962, 9.081, 20.89], [0.208, 6.37, 24.159], [4.033, 1.586, 18.426], [0.687, 0.954, 14.244], [5.827, 9.597, 14.036], [0.072, 3.54, 18.954], [6.342, 4.156, 15.398], [9.864, 6.081, 18.057], [5.225, 0.472, 14.769], [1.164, 4.192, 16.758], [10.098, 4.895, 16.841], [0.731, 9.871, 14.693], [8.994, 7.576, 14.621], [7.513, 9.456, 18.84], [7.403, 9.333, 14.662], [7.998, 7.879, 16.918], [3.464, 3.083, 13.609], [9.894, 9.504, 15.692], [5.005, 8.315, 14.77], [6.91, 6.626, 14.991], [7.899, 10.465, 16.682], [8.74, 3.675, 16.676], [1.576, 3.05, 14.647], [3.796, 0.11, 16.633], [6.29, 7.704, 16.266], [6.553, 2.2, 17.173]]}, "notes_on_the_results": {"known_limit": "Where our DFT code holds a lanthanide's 4f shell in the core, it uses pslibrary's PAW files with an added f projector. That projector was set by agreement with VASP, so a repeat in VASP isn't wholly independent. "}, "run_times": ["melt and quench of 2 cells with the learned potential PET-MAD, 64 runs (168 atoms): 2,203 to 5,305 s each on 4 vCPUs (AMD EPYC, Intel Xeon).", "r²SCAN relaxation in our DFT code, 128 runs (168 atoms): 153 to 782 s each on 16 vCPUs (AMD EPYC, Intel Xeon).", "HSE06 single point in our DFT code, 4 runs (168 atoms): 536 to 917 s each on 16 vCPUs (AMD EPYC)."]}